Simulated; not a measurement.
{"material": "amorphous In₆₆Zn₁₈W₁₆ oxide", "family": "amorphous oxide semiconductors", "design": {"base": "In", "second": "Zn", "second_percent": 18, "third": "W", "third_percent": 16, "fourth": null, "fourth_percent": 0}, "nominal_atomic_percent": {"In": 24.91, "O": 62.26, "W": 6.04, "Zn": 6.79}, "method": "One cell of this glass, which learned potentials quenched from the melt and DFT then relaxed. One cell's values scatter about the glass's. Springs kept the hot anions from pairing. So fast a quench leaves more disorder than a real glass has, and the composition may really crystallise or unmix. VASP then calculated the cells in r²SCAN+rVV10 at one k-point, without spin. A cell counts as relaxed if no force is over 0.15 eV/Å. A learned potential proposes how the ions follow a strain or a field, and directions in which it slides are pinned. That can leave one cell's modulus a fifth too high. The moduli are Voigt's averages, an upper bound. Neighbours are counted within 1.32 times the cation's usual distance to its three nearest anions, and their means are over the cations. The mean bond length averages each kind of bond's median. The formation energy is from the elements' crystals and molecules, whose runs had their own cutoff and k-meshes, with no correction. The electrons' responses are plain r²SCAN's. The spectrum is of independent electrons on a finer mesh, with the empty bands raised by HSE06's shift. Tauc's line is fitted where α is 30,000 to 200,000 per cm, and no gap is given where it ends well below the cells' lowest transitions. The index is at 633 nm, from ε∞ in a finite field, with that spectrum's dispersion.", "check_against_measurements": {"summary": "Against measurements on dense films and bulk glasses of oxides and oxynitrides, this method's mean error, and its root-mean-square error in a change, were: density 1% low and 5% (45 cases); Young's modulus 18% low and 21% (29 cases); index 1% high and 3% (34 cases); dielectric constant κ 3% low and 37% (76 cases); Tauc gap 13% low and 23% (31 cases, and 1 with no value). Over amorphous materials of all sorts, they were 1% high and 2% for 50 bond lengths, and 1% high and 13% for 53 coordination numbers. No formation energy or thermal conductivity was compared.", "properties": {"density": {"bar": "met", "least_change_taken_as_resolved": "12%"}, "Young's modulus": {"bar": "missed, with an error in a change of 21% (23% among films), against a bar of 11% and 64% for predicting no change", "least_change_taken_as_resolved": "26%"}, "refractive index": {"bar": "missed, with an error in a change of 4.1% among films, against a bar of 3.5% and 19% for predicting no change", "least_change_taken_as_resolved": "7%"}, "dielectric constant κ": {"bar": "missed, with an error in a change of 37% (45% among films), against a bar of 15% and 90% for predicting no change", "least_change_taken_as_resolved": "57%"}, "mean bond length": {"bar": "missed, with an error in a change of 2.7% among films, against a bar of 2% and 22% for predicting no change", "least_change_taken_as_resolved": "4%"}, "mean coordination number": {"bar": "missed, with an error in a change of 13% (15% among films), against a bar of 10% and 69% for predicting no change", "least_change_taken_as_resolved": "17%"}}}, "atoms_in_the_cell": {"In": 26, "O": 64, "W": 6, "Zn": 7}, "density_g_per_cm3": 6.846, "youngs_modulus_gpa": 90.199, "mean_coordination": 5.487, "mean_bond_length_angstrom": 2.094, "formation_energy_ev_per_atom": -1.858, "bulk_modulus_gpa": 100.2, "shear_modulus_gpa": 33.408, "failures": [], "structure_from_the_learned_potential": {"cubic_cell_side_angstrom": 11.119, "positions_angstrom": {"In": [[7.514, 5.393, 7.713], [4.077, 1.752, 0.651], [0.498, 10.146, 9.362], [10.201, 3.592, 1.28], [2.544, 4.899, 0.451], [1.211, 2.085, 9.699], [8.717, 1.55, 10.167], [1.163, 1.653, 2.161], [3.788, 3.849, 3.223], [0.97, 5.313, 3.473], [8.002, 9.524, 2.044], [7.905, 7.924, 5.451], [10.813, 7.197, 0.506], [2.593, 8.283, 5.667], [2.884, 7.837, 2.525], [10.211, 2.785, 6.529], [7.599, 7.041, 10.872], [6.335, 11.108, 4.997], [8.415, 6.268, 2.87], [10.564, 6.1, 6.071], [3.444, 10.186, 8.306], [11.104, 8.61, 3.799], [10.754, 4.813, 9.155], [5.946, 8.296, 7.798], [2.461, 6.839, 8.674], [4.449, 5.717, 5.741]], "O": [[2.61, 4.58, 4.745], [6.685, 6.769, 9.083], [5.353, 4.389, 4.434], [0.834, 7.437, 2.252], [3.252, 5.181, 7.353], [2.883, 5.697, 2.331], [0.8, 3.266, 7.921], [10.045, 10.123, 2.846], [6.184, 4.264, 10.064], [9.788, 0.495, 8.728], [7.01, 3.034, 2.922], [7.208, 7.96, 3.41], [6.727, 3.679, 6.767], [4.591, 2.722, 8.121], [0.823, 5.673, 10.697], [6.134, 9.179, 5.658], [4.973, 9.226, 9.532], [0.444, 6.422, 7.958], [10.272, 0.757, 6.105], [2.013, 9.362, 3.928], [8.599, 0.178, 0.647], [3.375, 8.022, 0.346], [9.099, 9.745, 5.522], [4.756, 4.038, 1.31], [5.898, 1.949, 5.445], [6.107, 1.951, 0.562], [2.899, 2.996, 10.57], [9.639, 7.204, 4.387], [10.47, 9.355, 7.785], [2.039, 8.803, 9.072], [7.054, 1.902, 8.94], [6.518, 8.783, 0.488], [4.632, 9.087, 2.243], [8.884, 7.727, 1.304], [8.603, 2.526, 5.034], [8.89, 6.906, 7.023], [1.16, 3.727, 1.881], [9.466, 6.498, 9.973], [6.254, 6.614, 6.423], [3.984, 10.865, 0.236], [5.096, 0.253, 7.474], [8.264, 3.101, 0.527], [7.821, 9.438, 7.92], [7.901, 5.106, 4.638], [7.648, 0.656, 6.787], [2.313, 10.314, 6.394], [10.741, 9.167, 10.918], [7.193, 5.467, 1.244], [4.202, 11.05, 4.381], [1.08, 0.686, 3.983], [3.247, 1.934, 2.539], [7.346, 11.116, 3.219], [10.499, 2.993, 10.36], [2.738, 1.869, 5.817], [9.284, 4.225, 7.775], [1.953, 0.411, 8.852], [10.073, 1.869, 2.542], [3.837, 8.071, 7.304], [1.039, 7.06, 5.054], [3.969, 7.302, 4.398], [0.01, 4.277, 5.287], [10.187, 5.377, 2.245], [0.799, 0.747, 0.343], [3.612, 5.759, 10.013]], "W": [[6.013, 1.866, 7.478], [2.587, 0.333, 4.991], [4.69, 9.216, 0.301], [6.46, 3.82, 0.603], [9.062, 10.579, 7.174], [7.112, 3.477, 4.696]], "Zn": [[8.039, 1.456, 2.108], [10.03, 0.595, 4.151], [5.428, 8.457, 3.916], [2.021, 3.808, 6.44], [9.957, 7.68, 8.508], [10.469, 10.689, 0.981], [4.146, 4.294, 9.004]]}}, "structure_relaxed_by_dft": {"cubic_cell_side_angstrom": 11.055, "positions_angstrom": {"In": [[7.539, 5.416, 7.662], [4.06, 1.623, 0.851], [0.566, 10.102, 9.247], [10.214, 3.646, 1.19], [2.467, 4.713, 0.556], [1.227, 2.038, 9.628], [8.666, 1.552, 10.089], [0.984, 1.444, 2.099], [3.612, 3.659, 3.371], [0.909, 5.227, 3.541], [7.913, 9.481, 2.028], [7.901, 7.944, 5.436], [10.67, 7.035, 0.52], [2.63, 8.345, 5.552], [2.887, 7.749, 2.44], [10.185, 2.829, 6.409], [7.488, 6.951, 10.826], [6.403, 0.042, 5.057], [8.345, 6.257, 2.914], [10.58, 6.215, 6.127], [3.487, 10.218, 8.18], [0.018, 8.628, 3.717], [10.699, 4.746, 9.093], [5.967, 8.296, 7.747], [2.544, 6.865, 8.571], [4.481, 5.786, 5.668]], "O": [[2.56, 4.581, 4.861], [6.547, 6.676, 9.046], [5.279, 4.357, 4.398], [0.829, 7.542, 2.104], [3.422, 5.214, 7.358], [2.766, 5.621, 2.398], [0.861, 3.27, 7.859], [9.985, 10.038, 2.676], [5.943, 4.211, 10.179], [9.792, 0.476, 8.694], [6.992, 3.131, 2.863], [7.142, 7.982, 3.404], [6.693, 3.702, 6.762], [4.493, 2.72, 8.061], [0.54, 5.246, 10.936], [6.14, 9.171, 5.678], [5.003, 9.214, 9.414], [0.491, 6.429, 8.05], [10.223, 0.803, 6.048], [2.073, 9.371, 3.764], [8.478, 0.1, 0.548], [3.461, 7.857, 0.292], [9.033, 9.795, 5.408], [4.62, 3.836, 1.484], [5.87, 1.995, 5.404], [6.109, 1.851, 0.764], [2.825, 2.803, 10.71], [9.611, 7.228, 4.375], [10.518, 9.33, 7.593], [2.152, 8.822, 9.052], [6.969, 1.971, 8.961], [6.512, 8.764, 0.437], [4.638, 9.12, 2.15], [8.793, 7.65, 1.301], [8.538, 2.513, 4.945], [8.893, 6.968, 7.069], [1.187, 3.54, 2.053], [9.317, 6.321, 9.922], [6.293, 6.631, 6.373], [3.87, 10.78, 0.126], [5.124, 0.284, 7.38], [8.189, 3.182, 0.471], [7.856, 9.415, 7.868], [7.83, 5.131, 4.692], [7.653, 0.751, 6.819], [2.412, 10.363, 6.218], [10.501, 8.883, 10.499], [7.013, 5.464, 1.343], [4.35, 10.857, 4.289], [0.993, 0.639, 3.992], [3.125, 1.65, 2.74], [7.511, 0.076, 3.31], [10.429, 2.855, 10.261], [2.883, 1.9, 5.6], [9.245, 4.18, 7.72], [1.944, 0.463, 8.626], [9.934, 1.881, 2.422], [3.851, 8.052, 7.197], [1.068, 7.113, 5.012], [3.995, 7.327, 4.302], [10.903, 4.395, 5.217], [10.119, 5.355, 2.299], [0.748, 0.512, 0.24], [3.33, 5.619, 10.002]], "W": [[5.988, 1.932, 7.456], [2.683, 0.373, 4.736], [4.674, 9.159, 0.245], [6.375, 3.769, 0.769], [9.102, 10.573, 7.122], [7.047, 3.496, 4.659]], "Zn": [[7.955, 1.468, 1.986], [9.704, 0.552, 4.069], [5.371, 8.624, 3.897], [2.266, 3.711, 6.577], [9.888, 7.767, 8.639], [10.301, 10.395, 0.752], [4.27, 4.349, 9.001]]}}, "run_times": ["melt and quench on the learned potential PET-MAD-S 1.6 (with VASP's single points, to correct its pressure), 6 runs (96 to 103 atoms): 2,160 to 5,125 s each on 16 vCPUs (AMD EPYC, Intel Xeon).", "r²SCAN+rVV10 relaxation in VASP, 6 runs (96 to 103 atoms): 1,202 to 12,195 s each on 16 vCPUs (AMD EPYC, Intel Xeon).", "r²SCAN response to a field in VASP, 4 runs (98 to 103 atoms): 1,603 to 2,945 s each on 16 vCPUs (AMD EPYC, Intel Xeon).", "r²SCAN+rVV10 force constants in VASP, 4 runs (98 to 103 atoms): 1,942 to 2,345 s each on 16 vCPUs (AMD EPYC).", "r²SCAN+rVV10 elastic constants in VASP, 6 runs (96 to 103 atoms): 2,395 to 3,763 s each on 16 vCPUs (AMD EPYC, Intel Xeon).", "HSE06 levels in VASP, 4 runs (98 to 103 atoms): 354 to 493 s each on 16 vCPUs (AMD EPYC, Intel Xeon).", "r²SCAN optical spectrum in VASP, 4 runs (98 to 103 atoms): 950 to 2,648 s each on 16 vCPUs (AMD EPYC, Intel Xeon)."]}